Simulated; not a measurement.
{"formula": "La4As2N2Se", "space_group": "C2/m", "property": "Bader charges", "method": {"name": "r²SCAN+rVV10, with Bader's analysis of the density", "program": "our DFT code", "known_error": "In our tests on over 100 crystals, our DFT code's and VASP's mean charges of an element differed by 0.01 e in the median, and by about 0.3 e at most, in perchlorates, where our DFT code's match a calculation with all the electrons."}, "notes": ["Sites are numbered by element in the order of the structure's list, and are given only where an element's atoms differ by 0.05 e or more.", "A Bader charge is not an oxidation state: in a salt it's usually smaller, and in an alloy it also counts how the atoms share the space.", "Our own script averages the atoms' charges, and gives any maximum of the density on a bond between two like atoms of a non-metal or metalloid to those atoms.", "Electrons between the atoms, as in an electride, count as an atom's unless the density has a maximum there."], "caution": "The crystal's structure or ground state is in some doubt; see the notes after the results.", "structure": {"cell": {"a": 15.895, "b": 4.251, "c": 8.53, "beta": 121.29}, "sites": [["La", "4i", 0.2336, 0, 0.3155], ["La", "4i", 0.4841, 0, 0.7264], ["As", "4i", 0.0904, 0, 0.6033], ["N", "4i", 0.323, 0, 0.6353], ["Se", "2a", 0, 0, 0]], "relaxed_in": "r²SCAN+rVV10", "starting_structure": "a calculated one from the Alexandria database"}, "values": {"mean_charges_e": {"La": 1.76, "As": -1.19, "N": -1.65, "Se": -1.35}, "charges_of_unlike_sites_e": {"La1": 1.79, "La2": 1.73}, "mean_basin_volumes_Å3": {"La": 24.7, "As": 37.6, "N": 16.5, "Se": 37.2}}, "ground_state": {"method": "r²SCAN+rVV10", "program": "our DFT code", "energy_above_hull_meV_per_atom": 96, "magnetic_order": "none"}, "notes_on_the_results": {"notes": ["The remaining notes are on the crystal's structure and ground state.", "The ground state's bands, in r²SCAN+rVV10, touch or overlap only slightly, and that functional can close a real gap."]}, "run_times": {"this_property": ["Our DFT code, r²SCAN+rVV10 single point with Bader charges (9 atoms, 360 k-points): 17 s on 16 vCPUs (AMD EPYC)."]}}